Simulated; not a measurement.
{"formula": "Zr3P", "space_group": "P4_2/n", "property": "phonon-limited electrical resistivity", "method": {"name": "Harmonic phonons and their coupling to the electrons by linear response in PBEsol, without spin–orbit coupling, and then the Boltzmann equation, whose result our own script scales to the converged plasma energy", "program": "dft", "known_error": "In our tests on 16 compounds, which were without spin–orbit coupling, it gave 0.45 to 1.6 times the measured resistivities, and typically 0.75 times."}, "notes": ["The mesh of phonons stands for a supercell 15 Å wide. The electrons' smearing of 0.4 eV, with which the phonons were calculated, can hide a weak charge-density wave. For the sums over the Fermi surface, the phonons and their coupling were interpolated onto a much denser mesh.", "The resistivity that is given without an axis is the inverse of the conductivity's mean over directions, the mean free path is a mean too, and the plasma energy a root mean square.", "The mean free path isn't scaled to the converged plasma energy, and its convergence with the mesh for the Fermi surface wasn't checked. With an eighth of the points on the mesh for the Fermi surface, the resistivity comes out within 1%, and the wire's differs by under 1%. The full mesh's density of states is within 3% of the converged one. The phonons' own mesh wasn't refined. At q = (0.5, 0, 0), q = (0.5, 0, 0.5), q = (0.5, 0.5, 0) and q = (0.5, 0.5, 0.5) in the reciprocal axes of the cell that is given, where a distortion would double the primitive cell, the phonons are merely interpolated, so an instability there could be missed.", "In our tests on 19 superconductors, which were without spin–orbit coupling, λ in PBEsol missed the value inferred from experiment by a factor of 1.4 on average.", "It's in PBEsol since the DFT code's linear response in r²SCAN, as we've set it up, could have outlasted the time that we give a run."], "caution": "Some of these results are doubtful; see the notes after them.", "structure": {"origin_choice": 2, "cell": {"a": 10.842, "c": 5.372}, "sites": [["Zr", "8g", 0.0347, 0.5705, 0.2348], ["Zr", "8g", 0.1131, 0.2222, 0.029], ["Zr", "8g", 0.1425, 0.6654, 0.7118], ["P", "8g", 0.0438, 0.2086, 0.5377]], "relaxed_in": "r²SCAN", "starting_structure": "a calculated one from the Materials Project"}, "values": {"resistivity_300K_microohm_cm": 200, "resistivity_by_axis_300K_microohm_cm": {"a": 190, "c": 210}, "resistivity_rise_300K_percent_per_K": 0.37, "resistivity_77K_microohm_cm": 29, "resistivity_of_8nm_wire_along_best_of_three_axes_300K_microohm_cm": 230, "current_weighted_mean_free_path_300K_nm": 1.8, "drude_lifetime_300K_fs": 9.0, "electronic_thermal_conductivity_by_wiedemann_franz_300K_W_per_m_K": 3.7, "plasma_energy_eV": 1.7, "plasma_energy_by_axis_eV": {"a": 1.7, "c": 1.7}, "root_mean_square_fermi_speed_1e6_m_per_s": 0.16, "states_of_both_spins_at_fermi_level_per_eV_per_atom": 0.79, "electron_phonon_coupling_lambda": 0.47, "transport_electron_phonon_coupling": 0.46, "phonon_energy_below_which_half_of_the_transport_coupling_lies_meV": 18, "phonon_energy_below_which_half_of_the_resistivity_at_77K_lies_meV": 16}, "ground_state": {"method": "r²SCAN", "program": "dft", "energy_above_hull_meV_per_atom": 0, "magnetic_order": "none"}, "notes_on_the_results": {"notes": ["The values aren't for the structure given, but for the one to which it relaxes again in PBEsol, where its volume is 3.6% smaller.", "In μΩ cm, the resistivity is 1207 times the transport coupling, λ_tr, over the square of the plasma energy in eV, times 0.95 for how fully 300 K excites the phonons, and times 1.03 for the rest: the current favours the states that scatter least, and the bands change within kT of the Fermi level. The rise with temperature and the value at 77 K are by Ziman's formula, which at 77 K lay 10 to 80% above the full Boltzmann equation in our tests.", "The mean free path is so short that a real crystal's resistivity would begin to saturate, below the value given. The wire is a square one along a, the best of three directions at right angles, whose walls scatter every electron diffusely. Wires in other directions may differ: in our two tests on cubic metals, they gave up to 7% more in NiAl, and about twice as much in ReO₃.", "The remaining notes are on the crystal's structure and ground state.", "Learned potentials relaxed some other structures of this formula and put them higher, and DFT didn't calculate them, so one may still be lower."]}, "run_times": {"this_property": ["PBEsol single point (32 atoms, 24 k-points): 15 s on 4 vCPUs (Intel Xeon).", "PBEsol single point (32 atoms, 160 k-points): 20 s on 16 vCPUs (Intel Xeon).", "PBEsol relaxation (32 atoms, 72 k-points, 5 steps): 12 s on 16 vCPUs (AMD EPYC).", "PBEsol DFPT electron–phonon coupling with its ground state, Boltzmann resistivity and Eliashberg equations (32 atoms, 32 k-points, 4-point q-mesh, 864-point fine k- and q-mesh): 2.7 h on 60 vCPUs (Intel Xeon).", "Together these used 162 vCPU-hours."]}}